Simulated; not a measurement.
{"formula": "BaCuSn4", "space_group": "Cmcm", "property": "orbital make-up of the electronic states", "method": {"name": "r²SCAN, with Löwdin's projections of the states", "program": "our DFT code", "known_error": "In our tests on 61 crystals, our DFT code and VASP agreed within 0.05 eV on a centre and 1 point on a share nine times in ten, but another choice of orbitals often changes a share by 10 to 60% of itself, and typically moves a centre by 0.1 eV, or by 0.3 for an early metal's d and 0.7 for a metal's p."}, "notes": ["Our DFT code projects the states on free atoms' orbitals, made orthogonal by Löwdin's method, and our own script averages over energy, so counts and shares are approximate.", "A shell's centre is the mean energy of the middle 80% of its filled states, over all its element's atoms, and its marks are the means around their 10% and 90% points. Its count includes its share of the bonds, so a formally empty shell has one too.", "Energies are from the Fermi level, and states are counted down to −12 eV, or −17 for Ba 5p, Sn 5s and Sn 5p. A shell may have gaps between its marks, so its centre is a mean and needn't be a level. Weight in a distant band can pull a mark far out, and the centre too.", "Densities of states are of both spins, and are converged to about 5%, except beside narrow peaks and in dips. Those at the Fermi level are averaged over about 0.1 eV, so beside a steep edge they take in its tail.", "The rest of the states lies in shells that aren't named, such as most elements' outer s, or in no orbital, as between the atoms. Most metals' empty p shells aren't projected on, so their neighbours' counts and shares take in part of that weight.", "The empty d shell of Ba is projected on for the shares, and not for the counts.", "The d shell of Ba is wide enough to take in part of the neighbours' states, so its weight at the Fermi level can be too high.", "These states are calculated without spin–orbit coupling, which would split Ba 5p and Sn 5p.", "The remaining notes are on the crystal's structure and ground state.", "r²SCAN puts grey tin, the reference for Sn, about 0.1 eV per atom too far below white tin, the metal (against the real difference in Mehl et al., arXiv:2010.07168). So a metal's formation energy can be about 0.1 eV too high for each Sn atom, as our fit to measured intermetallics also finds, with a wide scatter. That changes its energy above the hull only where elemental Sn is a competing phase."], "structure": {"cell": {"a": 4.625, "b": 19.162, "c": 7.269}, "sites": [["Ba", "4c", 0, 0.3857, 0.25], ["Cu", "4c", 0, 0.7125, 0.25], ["Sn", "4a", 0, 0, 0], ["Sn", "4c", 0, 0.5728, 0.25], ["Sn", "8f", 0, 0.1925, 0.0451]], "relaxed_in": "r²SCAN", "starting_structure": "a calculated one from the Alexandria database"}, "values": {"filled_shells": {"Ba 5p": {"electrons_per_atom": 6.0, "centre_eV": -13.97, "lower_mark_eV": -14.1, "upper_mark_eV": -13.2}, "Cu 3d": {"electrons_per_atom": 9.7, "centre_eV": -3.63, "lower_mark_eV": -4.2, "upper_mark_eV": -2.8}, "Sn 5s": {"electrons_per_atom": 1.7, "centre_eV": -7.0, "lower_mark_eV": -9.7, "upper_mark_eV": -2.2}, "Sn 5p": {"electrons_per_atom": 2.8, "centre_eV": -2.91, "lower_mark_eV": -7.6, "upper_mark_eV": -0.6}}, "states_at_the_fermi_level_per_eV_per_atom": 0.41, "mean_states_per_eV_per_atom_in_ranges_from_the_fermi_level": {"−1.5 to 0 eV": 0.42, "−0.3 to 0 eV": 0.42, "0 to 0.3 eV": 0.45, "0 to 1.5 eV": 0.45}, "shares_at_the_fermi_level_percent": {"Sn 5p": 65, "Ba 5d": 14, "Sn 5s": 12, "Cu 3d": 4, "the rest": 6}, "states_at_the_fermi_level_per_eV_per_atom_of_its_element": {"Ba 5d": 0.34, "Cu 3d": 0.089, "Sn 5s": 0.073, "Sn 5p": 0.4}}, "ground_state": {"method": "r²SCAN", "program": "our DFT code", "energy_above_hull_meV_per_atom": 99, "magnetic_order": "none"}, "notes_on_the_results": {"notes": ["Within 1.5 eV of the Fermi level the density of states, per eV and atom and averaged over about 0.1 eV, is highest (0.57) at +0.40 eV. Within 1.5 eV of the Fermi level it is lowest (0.35) at −0.60 eV."]}, "run_times": {"this_property": ["Our DFT code, r²SCAN single point with density of states, 2 runs (12 atoms, 320 k-points, 2,025-point k-mesh for the density of states): 49 to 79 s each on 16 vCPUs.", "Of these, the runs added for the analysis of the shells (methods run: r²SCAN) used 13 vCPU-minutes.", "Of these, the runs added for the analysis of the Fermi level (methods run: r²SCAN) used 21 vCPU-minutes.", "A calculation may also rest on runs that weren't added for it."]}}